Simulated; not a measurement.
{"formula": "Sc4Ir3Al", "space_group": "P4/mmm", "property": "magnetic ground state among collinear orders", "method": {"name": "r²SCAN", "program": "dft", "known_error": "On metals with no moment on V to Ni or in an f shell in our tests, it told rightly whether a magnet has a net moment or is an antiferromagnet in 4 of 7, gave moments to 7 of 18 that have no magnetic order, and made weak magnets' moments several times too large. Its competing phases and elements may have used any of our builds. Put on one zero, their energies agreed within 0.13 meV per atom in nine of ten, but about one magnetic run in fifty ended in another state."}, "notes": ["The moments are spins alone, and a site's is that within a sphere whose radius is about 0.4 of its atom's shortest bond.", "A label such as Ir1 counts that element's sites, in the structure's order.", "The values with spin–orbit coupling rest on a further run, with no atom moved and the spins started along c. All the others leave it out.", "The polarisation is averaged over about 0.1 eV."], "caution": "Some of these results are doubtful; see the notes after them.", "structure": {"cell": {"a": 4.605, "c": 6.457}, "sites": [["Sc", "4i", 0, 0.5, 0.2435], ["Ir", "1a", 0, 0, 0], ["Ir", "1b", 0, 0, 0.5], ["Ir", "1c", 0.5, 0.5, 0], ["Al", "1d", 0.5, 0.5, 0.5]], "relaxed_in": "r²SCAN", "starting_structure": "a calculated one from the Alexandria database"}, "values": {"magnetic_order": "ferromagnetic", "kind_of_order_is_decided_in_this_method": false, "net_moment_μB_per_formula_unit": 0.18, "magnetisation_T": 0.015, "site_moments_μB": {"Ir1": 0.14, "Ir3": 0.16}, "spin_polarisation_at_fermi_level_percent": 31, "with_spin_orbit": {"sizes_of_spin_moments_μB": {"Ir": {"from": 0.01, "to": 0.14}}, "net_spin_moment_μB_per_formula_unit": 0.18}, "without_it_on_the_same_k_points": {"sizes_of_spin_moments_μB": {"Ir": {"from": 0.01, "to": 0.18}}, "net_spin_moment_μB_per_formula_unit": 0.21}, "list_of_orders": [{"order": "parallel spins", "energy_meV_per_magnetic_atom": 0}, {"order": "no moments", "energy_meV_per_magnetic_atom": 2.1}]}, "ground_state": {"method": "r²SCAN", "program": "dft", "energy_above_hull_meV_per_atom": 60}, "notes_on_the_results": {"notes": ["By their coarse meshes of k-points, the list's energies can be several meV off.", "The magnetic order is undecided, since the lowest states are too close to rank with confidence. The values are for one of them. DFT often gives a metal weak moments that the real one lacks, so this one's may not be real.", "No state is clearly lower than this one, of those found from seven collinear starts. The list's distances and energies, per magnetic atom, are from rougher runs with fewer k-points, on the structure relaxed from parallel spins. With the two compared states relaxed and with the full k-points, the best other state lies 1.6 meV per magnetic atom higher. One rougher run, whose opposed spins are slight within the atomic spheres, ended 0.2 meV per magnetic atom below parallel spins, and isn't counted among the other states. The atoms that count as magnetic here are 2/3 of the Ir."]}}